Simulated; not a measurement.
{"formula": "CaFeRhC2", "space_group": "I-4m2", "property": "magnetic moments under pressure", "method": {"name": "r²SCAN, from cells of slightly less and more volume with the shape and atoms relaxed, at 0 K", "program": "dft", "known_error": "In our tests of r²SCAN on three strongly magnetic metals, the net moment's fall with pressure was within 12% of the measured one in two of them, but three times too small in YFe₂, and in 29 crystals whose d ln m/d ln V was 1 or more, another meta-GGA found no magnetic order in half, and typically differed by a factor of two in the rest."}, "notes": ["The remaining notes are on the crystal's structure and ground state.", "r²SCAN can give a metal moments that are too large, or that the real one lacks, and can choose the wrong order."], "caution": "The crystal's structure or ground state is in some doubt; see the notes after the results.", "values": {"log_moment_slope_with_log_volume": 3.07, "hydrostatic_bulk_modulus_GPa": 104}, "structure": {"cell": {"a": 3.569, "c": 10.209}, "sites": [["Ca", "2a", 0, 0, 0], ["Fe", "2c", 0, 0.5, 0.25], ["Rh", "2d", 0, 0.5, 0.75], ["C", "4e", 0, 0, 0.3407]], "relaxed_in": "r²SCAN", "starting_structure": "a guess, made by putting other elements into a known structure and scaling its cell"}, "ground_state": {"method": "r²SCAN", "program": "dft", "energy_above_hull_meV_per_atom": 361, "magnetic_order": "antiferromagnetic"}, "notes_on_the_results": {"notes": ["With 2% less and more volume (steps of 0.02 in ln V), and the shape and atoms relaxed, in the same magnetic order, the pressure changes by +2.23 and −1.93 GPa, which is a bulk modulus of 104 GPa. Each 1% of volume changes a by 0.19% and c by 0.61%.", "The integral of the spin density's size, which is 0.34 μB per atom, changes by −6.70% when squeezed and by +5.60% when stretched, so d ln m/d ln V is 3.07.", "The remaining notes are on the crystal's structure and ground state.", "In its magnetic order, a distortion strains the crystal by up to 1.6% and shifts atoms by up to 0.08 Å, which is averaged out in the structure that is given."]}, "run_times": {"this_property": ["r²SCAN relaxation in a fixed cell, 9 runs (10 atoms, 784 k-points, spin-polarised): from 57 s (4 steps) to 95 s (6 steps) on 16 vCPUs, summing to 11 min."]}}